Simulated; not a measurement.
{"formula": "K2NaUSe4", "space_group": "P2/m", "property": "refractive index and optical absorption", "method": {"name": "r²SCAN+rVV10 by independent particles, moved to HSE06's gap, without excitons, local fields, phonons or spin–orbit coupling", "program": "dft", "known_error": "We have no test on magnets, and in our tests on 54 other crystals with direct gaps over 1.2 eV, it missed the refractive index measured below the gap by 3% on average."}, "notes": ["In a magnet one shift for all transitions is crude, and those within an ion's own shell, which colour many such crystals, are missing. With uranium, spin–orbit coupling could lower the edge by anything from almost nothing to about 1.2 eV, and no value from this spectrum is corrected for that. If p, d or f levels of uranium form a band edge, spin–orbit coupling mixes them, which can brighten a weak or forbidden transition, though not one that parity forbids, and can shrink the spread between polarisations. r²SCAN+rVV10 misplaces the f levels of uranium, so the transitions from or to them are unreliable.", "Spin–orbit coupling, which is left out, splits a partly filled f shell, and may change the gap and this spectrum markedly.", "The onsets share the error of HSE06's gap. We have no test on such magnets, and in our tests on four magnetic dioxides of actinides HSE06 missed the measured gap by 0.3 eV on average.", "The remaining notes are on the crystal's structure and ground state.", "A partly filled 5f shell has several states in r²SCAN, and a calculation can end in one that is up to 0.1 eV per atom above the lowest, with another gap and another ranking of the magnetic orders.", "The ground state's moments on uranium are the spins alone, without the orbital moments that spin–orbit coupling brings. The real moments on uranium, and their order, may be quite different, or they may vanish.", "r²SCAN puts the filled 5f levels of uranium too high and the empty ones too low, so the real gap may be much wider than r²SCAN's.", "With spin–orbit coupling a gap in r²SCAN+rVV10 is usually too narrow, so it needn't be nearer the real one than the gap without.", "r²SCAN+rVV10 can choose the wrong magnetic order, or give one to a crystal that really has none."], "caution": "Some of these results are doubtful; see the notes after them.", "values": {"refractive_index_at_long_wavelengths": 2.31, "electronic_permittivity": 5.31, "refractive_index_at_589_nm": 2.54, "refractive_index_at_589_nm_by_polarisation": {"at 50° from a": 2.27, "at 32° from c": 2.61, "along b": 2.71}, "birefringence_at_long_wavelengths": 0.303, "birefringence_at_589_nm": 0.439, "abbe_number": null, "onset_of_direct_absorption_at_1_per_μm_eV": 2.0, "onset_above_band_gap_eV": 0.19, "onset_of_direct_absorption_at_10_per_μm_eV": 2.59, "direct_absorption_at_589_nm_per_μm": 3.3, "efficiency_of_an_ideal_solar_cell_0.5_μm_thick_by_direct_absorption_percent": 20.1}, "structure": {"cell": {"a": 7.282, "b": 4.275, "c": 7.813, "beta": 107.68}, "sites": [["K", "1a", 0, 0, 0], ["K", "1e", 0.5, 0.5, 0], ["Na", "1f", 0, 0.5, 0.5], ["U", "1g", 0.5, 0, 0.5], ["Se", "2m", 0.2664, 0, 0.7056], ["Se", "2n", 0.2826, 0.5, 0.2971]], "relaxed_in": "r²SCAN+rVV10", "starting_structure": "a calculated one from the Alexandria database"}, "ground_state": {"method": "r²SCAN+rVV10", "program": "dft", "energy_above_hull_meV_per_atom": 17, "magnetic_order": "antiferromagnetic"}, "notes_on_the_results": {"notes": ["Every transition is moved up by 0.85 eV, which makes the least direct gap 1.90 eV, as in HSE06. The band gap in HSE06 is 1.80 eV, and without phonons nothing is absorbed between the two.", "The transition across r²SCAN+rVV10's least direct gap is forbidden or nearly so: its Kane energy 2|p|²/m is under 0.01 eV. The first transition at that point whose mean Kane energy is 1 eV or more lies 2.46 eV higher.", "Some polarisation reaches 1 per μm at 1.93 eV, and at 2.45 eV all of them do, a spread of 0.52 eV. The first polarisation lies at 26° from c and the last at 49° from c, 75° apart.", "Up to 9 eV, the mean ε₂, smoothed by 0.1 eV, has peaks of 3.9 at 3.4 eV, 5.1 at 4.4 eV, 5.4 at 5.6 eV and 4.8 at 7.3 eV.", "Light of 589 nm lies above the direct gap, so the index there is the real part of a complex one, which we haven't tested and which can change fast with the wavelength. The mean index rises by 0.2982 from 656 to 486 nm, for an Abbe number of 5.1, which doesn't count, since the crystal absorbs at or near those wavelengths.", "Sunlight (AM1.5G) offers 19.6 mA/cm² above the band gap of 1.80 eV, of which a film 500 nm thick on a mirror, with no reflection at its front, absorbs 14.6 by direct transitions. With only the radiative loss of a perfect absorber with that gap, a film's efficiency would be 20.1%."]}, "run_times": {"this_property": ["HSE06 single point with band energies, 2 runs (16 atoms, 20 k-points, bands at 8 k-points, spin-polarised): 9.6 to 20 min each on 16 vCPUs (Intel Xeon).", "PBEsol+U single point, 2 runs (16 atoms, 6 k-points, spin-polarised): 30 s to 2.1 min each on 4 vCPUs (Intel Xeon).", "PBEsol+U search for the lowest filling of the orbitals (16 atoms, 6 k-points, spin-polarised, light settings): 2.9 min on 4 vCPUs (Intel Xeon).", "r²SCAN+rVV10 single point with independent-particle optics, 2 runs (16 atoms, 90 k-points, spin-polarised): 2.2 min (1 k-point for the optics, 50 empty bands) and 31 min (106 empty bands, k·p interpolation between the k-points) on 16 vCPUs (Intel Xeon).", "Together these used 17 vCPU-hours."]}}